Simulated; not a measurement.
{"formula": "Na2Mn(SO4)2·4H2O", "space_group": "P2_1/c", "property": "effective masses", "method": {"name": "r²SCAN+U without spin–orbit coupling or phonons, as the bare bands' conductivity masses, averaged over each edge's carriers at 300 K", "program": "The DFT code and BoltzTraP2 26.3.1"}, "notes": ["A carrier's mass is the harmonic mean over directions.", "The distance to the next band is the least at one k-point, among the states within 0.1 eV of the edge.", "A density-of-states mass is that of one band with both spins which would hold as many carriers.", "The moments are held in their order, which a real crystal may have lost at 300 K. Another order, even of nearly the same energy, can halve or double a heavy mass.", "Values are capped at 50 mₑ. A heavier mass is only rough, and the interpolation's noise can make it far too light.", "These masses can depend strongly on the U, and with the same U two codes differed by a quarter in one of our tests. Real carriers in such a crystal may hop as small polarons, which are left out.", "The remaining notes are on the crystal's structure and ground state.", "In our tests on oxides of divalent Mn or Ni, the gap in r²SCAN with a U was mostly too narrow, by up to 1.8 eV.", "r²SCAN+U can choose the wrong magnetic order, or give one to a crystal that really has none."], "caution": "Some of these results are doubtful; see the notes after them.", "values": {"electron_mass_mₑ": 0.52, "electron_masses_by_direction_mₑ": {"at 16° from c": 0.51, "along b": 0.53, "at 16° from the normal to the bc plane": 0.54}, "electron_density_of_states_mass_mₑ": 0.33, "effective_density_of_conduction_states_at_300_K_per_cm3": 4.7e+18, "conduction_bottom_at": "Γ", "distance_to_the_next_conduction_band_of_its_spin_eV": 1.22, "distance_to_the_conduction_bottom_of_the_other_spin_eV": 0.18, "hole_mass_mₑ": "over 50", "hole_masses_by_direction_mₑ": {"at 9° from the normal to the ab plane": "over 50", "along b": "over 50", "at 9° from a": "over 50"}, "hole_density_of_states_mass_mₑ": 15, "effective_density_of_valence_states_at_300_K_per_cm3": 1.4e+21, "valence_top_at": "Γ", "distance_to_the_next_valence_band_of_its_spin_eV": 0.0, "distance_to_the_valence_top_of_the_other_spin_eV": 1.33}, "structure": {"cell": {"a": 5.479, "b": 8.338, "c": 11.187, "beta": 99.38}, "sites": [["Na", "4e", 0.1213, 0.0752, 0.3652], ["Mn", "2a", 0, 0, 0], ["H", "4e", 0.2439, 0.7173, 0.0142], ["H", "4e", 0.2212, 0.6426, 0.3363], ["H", "4e", 0.2375, 0.0448, 0.8112], ["H", "4e", 0.3366, 0.7066, 0.6386], ["S", "4e", 0.3806, 0.2089, 0.6364], ["O", "4e", 0.1261, 0.5421, 0.3281], ["O", "4e", 0.1862, 0.7216, 0.5789], ["O", "4e", 0.2148, 0.0833, 0.5785], ["O", "4e", 0.3259, 0.1353, 0.0743], ["O", "4e", 0.3556, 0.2242, 0.767], ["O", "4e", 0.3559, 0.6682, 0.8691]], "relaxed_in": "r²SCAN+U (U = 1.7 eV on Mn)", "starting_structure": "a measured one from the Crystallography Open Database"}, "ground_state": {"method": "r²SCAN+U", "program": "dft", "energy_above_hull_meV_per_atom": 0, "magnetic_order": "ferromagnetic", "kind_of_order_is_decided_in_this_method": false}, "notes_on_the_results": {"notes": ["Holes, whose edge lies at Γ: 60 mₑ at 9° from the normal to the ab plane, 68 along b and 190 at 9° from a, with a harmonic mean of 82. Their density-of-states mass, that of one band with both spins which would hold as many carriers as all their valleys do, is 14.6 mₑ. At the edge's own wavevector, the next band of its spin lies 0.06 eV lower. Among the states within 0.1 eV of the edge, that vertical distance falls to zero. The other spin's edge lies about 1.33 eV lower.", "The remaining notes are on the crystal's structure and ground state.", "The magnetic order is undecided, since the lowest states are too close to rank with confidence.", "The gap depends on the order: in r²SCAN+U and on the same k-points, another state, with opposed spins and no net moment, has a gap that is 0.11 eV wider."], "on_the_method": {"known_error": "We have no test on magnets or on bands as narrow as its holes', whose masses depend strongly on the functional and the U, and whose real carriers often hop as small polarons."}}, "run_times": {"this_property": ["r²SCAN+U single point with band energies, 5 runs (50 atoms, 84 k-points, spin-polarised): from 52 s (bands at 38 k-points) to 3.1 min (bands at 320 k-points) on 16 vCPUs (AMD EPYC), summing to 9.2 min.", "BoltzTraP2, band interpolation and Boltzmann transport (50 atoms, 6 bands, 264 irreducible k-points): 3 s on 4 vCPUs (Intel Xeon).", "Together these used 2.4 vCPU-hours."]}}